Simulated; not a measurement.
{"formula": "Co7Sb2O12", "space_group": "C2", "property": "relaxed structure and formation energy", "method": {"name": "r²SCAN+U (U = 2.3 eV on Co)", "program": "dft", "known_error": "On oxides and halides with a U in our tests, it missed measured formation enthalpies by 0.03 eV per atom and volumes by 1% on average. Its competing phases and elements may have used any of our builds. Put on one zero, their energies agreed within 0.13 meV per atom in nine of ten, but about one magnetic run in fifty ended in another state."}, "notes": ["A learned potential took the relaxation's first steps, and DFT finished it. No distortion of lower symmetry was looked for, except any that an order of spins or orbitals brings, so the crystal may be unstable against one.", "The values with spin–orbit coupling rest on a further run, with no atom moved and the spins started along c. All the others leave it out.", "The hull is built from a list of measured and predicted phases of these elements, in the same method. Most of those were relaxed by a learned potential and then loosely by DFT, which in a few left the potential's cell as it was.", "The energies of the metals with a U, and of O₂, F₂ and Cl₂, each have a shift that is fitted to measured formation enthalpies.", "A label such as Co1 counts that element's sites, in the structure's order.", "The formation energy is relative to Co's fitted energy, rhombohedral Sb and O₂'s fitted energy.", "In our tests on oxides, the gap in r²SCAN with a U missed measured ones by 0.5 eV on average, and was about as often too wide as too narrow.", "r²SCAN+U can choose the wrong magnetic order, or give one to a crystal that really has none."], "caution": "Some of these results are doubtful; see the notes after them.", "structure": {"cell": {"a": 10.448, "b": 6.099, "c": 15.001, "beta": 90.26}, "sites": [["Co", "2a", 0, 0, 0], ["Co", "2b", 0, 0.4791, 0.5], ["Co", "4c", 0.0042, 0.5038, 0.1302], ["Co", "4c", 0.0838, 0.2469, 0.339], ["Co", "4c", 0.1584, 0.0043, 0.5415], ["Co", "4c", 0.1618, 0.4924, 0.6614], ["Co", "4c", 0.1685, 0.9866, 0.8015], ["Co", "4c", 0.2495, 0.249, 0.9996], ["Sb", "4c", 0.0856, 0.741, 0.3387], ["Sb", "4c", 0.1701, 0.0031, 0.1656], ["O", "4c", 0.0075, 0.511, 0.2637], ["O", "4c", 0.0171, 0.9813, 0.2526], ["O", "4c", 0.0686, 0.7358, 0.5874], ["O", "4c", 0.0755, 0.2613, 0.587], ["O", "4c", 0.0891, 0.2277, 0.0903], ["O", "4c", 0.0923, 0.7752, 0.0891], ["O", "4c", 0.1627, 0.5064, 0.4107], ["O", "4c", 0.1655, 0.9813, 0.4067], ["O", "4c", 0.1676, 0.9981, 0.9287], ["O", "4c", 0.1775, 0.4969, 0.9105], ["O", "4c", 0.2381, 0.7629, 0.2517], ["O", "4c", 0.2436, 0.2188, 0.2503]], "relaxed_in": "r²SCAN+U (U = 2.3 eV on Co)", "before_relaxation": {"source": "a calculated one from the Materials Project", "space_group": "C2", "cell": {"a": 10.569, "b": 6.151, "c": 15.121, "beta": 90.29}, "sites": [["Co", "2a", 0, 0, 0], ["Co", "2b", 0, 0.48, 0.5], ["Co", "4c", 0.0026, 0.5044, 0.1283], ["Co", "4c", 0.0808, 0.2502, 0.3382], ["Co", "4c", 0.1611, 0.0074, 0.5417], ["Co", "4c", 0.1642, 0.4956, 0.6618], ["Co", "4c", 0.17, 0.99, 0.8012], ["Co", "4c", 0.2498, 0.2494, 0.9994], ["Sb", "4c", 0.0828, 0.744, 0.3383], ["Sb", "4c", 0.1689, 0.0056, 0.1646], ["O", "4c", 0.0042, 0.5135, 0.2627], ["O", "4c", 0.0148, 0.9868, 0.252], ["O", "4c", 0.0716, 0.7381, 0.5872], ["O", "4c", 0.0777, 0.2656, 0.5873], ["O", "4c", 0.0887, 0.2303, 0.0881], ["O", "4c", 0.0918, 0.7752, 0.0879], ["O", "4c", 0.1602, 0.5076, 0.4107], ["O", "4c", 0.1638, 0.9864, 0.4066], ["O", "4c", 0.1674, 0.9986, 0.9286], ["O", "4c", 0.1785, 0.4978, 0.9118], ["O", "4c", 0.2369, 0.7654, 0.2517], ["O", "4c", 0.2416, 0.2225, 0.2504]]}}, "values": {"formation_energy_eV_per_atom": -1.431, "energy_above_hull_meV_per_atom": 0, "band_gap_eV": 1.2, "gap_is_direct": true, "least_direct_gap_eV": 1.2, "density_g_per_cm3": 5.89, "volume_Å3_per_atom": 11.38, "magnetic_order": "ferrimagnetic", "kind_of_order_is_decided_in_this_method": true, "net_moment_μB_per_formula_unit": 3.0, "formation_energy_with_spin_orbit_eV_per_atom": -1.427, "band_gap_with_spin_orbit_eV": 1.19, "dimensions_of_bonding": 3, "is_polar": true, "nearest_neighbours_Å": {"Co–O": 1.91, "Sb–O": 1.96}, "neighbours": {"Co1, Co2, Co4, Co6 and Co8": "6 O at 2.01 to 2.19 Å [CoO₆ octahedron, angles 80 to 100°]", "Co3 and Co5": "4 O at 1.92 to 2.03 Å [CoO₄ tetrahedron, angles 107 to 115°]", "Co7": "4 O at 1.91 to 2.11 Å [CoO₄ tetrahedron, uneven bonds, angles 105 to 115°]", "Sb1 and Sb2": "6 O at 1.96 to 2.08 Å [SbO₆ octahedron, angles 80 to 95°]", "O1, O3, O5, O6, O7, O8, O10 and O12": "1 Sb at 1.96 to 1.98 Å and 3 Co at 1.99 to 2.18 Å", "O2 and O11": "2 Sb at 2.07 to 2.08 Å and 2 Co at 2.10 to 2.19 Å", "O4": "4 Co (1 at 1.92, 2 at 2.01 and 1 at 2.02 Å)", "O9": "4 Co (1 at 1.91, 2 at 2.05 and 1 at 2.06 Å)"}, "shortest_distances_of_other_pairs_Å": {"Co–Co": 2.94, "Co–Sb": 3.0, "Sb–Sb": 3.18}, "lowest_mixture_of_other_formulas": [{"formula": "CoO", "space_group": "P6_3mc", "share_of_atoms": 0.571, "formation_energy_eV_per_atom": -1.233, "structure_is_from": "the Materials Project"}, {"formula": "CoSb2O6", "space_group": "P4_2/mnm", "share_of_atoms": 0.429, "formation_energy_eV_per_atom": -1.635, "structure_is_from": "the Materials Project"}], "energy_above_that_mixture_meV_per_atom": -25}, "notes_on_the_results": {"notes": ["Through its 4 to 6 O, each Co shares edges with 0 to 4 Co and 0 to 3 Sb, and corners with 6 to 9 Co (Co–O–Co 114 to 125°) and 0 to 5 Sb. Through its 6 O, each Sb shares edges with 5 Co and 1 Sb, and corners with 6 Co.", "The CoO in the mixture lies 4 meV per atom below its usual form, which is in space group Fm-3m (COD 1533087).", "Another structure of this formula, one from the Materials Project in space group C2/c, lies 4 meV per atom below the crystal, which counts as a tie, and has nearly the same volume.", "Occupations of the d shells' natural orbitals, out of 1 for each spin, with U = 2.3 eV on Co: Co1, majority 1.00 × 2, 0.99 × 3 and minority 0.99 × 2, 0.15, 0.10, 0.05; Co2, majority 1.00 × 3, 0.99 × 2 and minority 0.99 × 2, 0.15, 0.11, 0.05; Co3, majority 1.00 × 2, 0.99 × 3 and minority 1.00, 0.99, 0.10, 0.09, 0.08; Co4, majority 1.00 × 3, 0.99 × 2 and minority 0.99 × 2, 0.14, 0.11, 0.05. Other sites are left out.", "The electrons with a U may settle in several states, and this is the lowest that a search found in this cell.", "The band gap is direct, at Γ. Both edges of the gap belong to the majority spin."]}, "run_times": {"relaxation_and_ground_state": ["The learned potential PET-OMat, first guess at the structure, which DFT may not use (42 atoms): 13 s on 4 vCPUs (AMD EPYC).", "r²SCAN+U single point, 84 runs (spin-polarised): from 17 s to 1.9 min (both of those: 42 atoms, 24 k-points, light settings) on 16 vCPUs, summing to 46 min.", "r²SCAN+U single point, 3 runs (42 atoms, light settings): from 34 s to 58 s (both of those: 9 k-points, spin-polarised) on 4 vCPUs (Intel Xeon), summing to 2.2 min.", "r²SCAN+U search for the lowest filling of the orbitals (42 atoms, 9 k-points, spin-polarised, light settings): 7.6 min on 16 vCPUs (AMD EPYC).", "r²SCAN+U search for the lowest filling of the orbitals (42 atoms, 9 k-points, spin-polarised, light settings): 99 s on 4 vCPUs (AMD EPYC).", "r²SCAN+U relaxation, 2 runs (42 atoms, 24 k-points, spin-polarised, 5 steps): 52 to 64 s each on 16 vCPUs (AMD EPYC).", "r²SCAN+U single point with band energies, 3 runs (42 atoms, spin-polarised): from 32 s (16 k-points, bands at 13 k-points) to 3.6 min (72 k-points, bands at 5 k-points) on 16 vCPUs (Intel Xeon), summing to 6.6 min.", "r²SCAN+U+SOC single point with band energies (42 atoms, 16 k-points, bands at 13 k-points): 2.6 min on 16 vCPUs (Intel Xeon).", "Together these used 17 vCPU-hours."]}}